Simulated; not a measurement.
{"formula": "La2MgBi", "space_group": "P4/mmm", "property": "orbital make-up of the electronic states", "method": {"name": "r²SCAN+rVV10, with Löwdin's projections of the states", "program": "our DFT code", "known_error": "In our tests on 61 crystals, our DFT code and VASP agreed within 0.05 eV on a centre and 1 point on a share nine times in ten, but another choice of orbitals often changes a share by 10 to 60% of itself, and typically moves a centre by 0.1 eV, or by 0.3 for an early metal's d and 0.7 for a metal's p."}, "notes": ["Our DFT code projects the states on free atoms' orbitals, made orthogonal by Löwdin's method, and our own script averages over energy, so counts and shares are approximate.", "A shell's centre is the mean energy of the middle 80% of its filled states, over all its element's atoms, and its marks are the means around their 10% and 90% points. Its count includes its share of the bonds, so a formally empty shell has one too.", "Energies are from the Fermi level, and states are counted down to −12 eV, or −17 for La 5d, Bi 6s and Bi 6p. A shell may have gaps between its marks, so its centre is a mean and needn't be a level. Weight in a distant band can pull a mark far out, and the centre too.", "Densities of states are of both spins, and are converged to about 5%, except beside narrow peaks and in dips. Those at the Fermi level are averaged over about 0.1 eV, so beside a steep edge they take in its tail.", "The rest of the states lies in shells that aren't named, such as most elements' outer s, or in no orbital, as between the atoms. Most metals' empty p shells aren't projected on, so their neighbours' counts and shares take in part of that weight.", "The d shell of La is wide enough to take in part of the neighbours' states, so its weight in the filled states and at the Fermi level can be too high.", "The f shell of La is empty in the free atom, so its count is mixed in from other states, and its weight in the filled states and at the Fermi level depends much on the projection.", "These states are calculated without spin–orbit coupling, which would split Bi 6p."], "caution": "The crystal's structure or ground state is in some doubt; see the notes after the results.", "values": {"filled_shells": {"La 5d": {"electrons_per_atom": 2.4, "centre_eV": -1.62, "lower_mark_eV": -4.4, "upper_mark_eV": -0.4}, "La 4f": {"electrons_per_atom": 0.1, "centre_eV": -1.32, "lower_mark_eV": -3.0, "upper_mark_eV": -0.3}, "Bi 6s": {"electrons_per_atom": 1.6, "centre_eV": -10.89, "lower_mark_eV": -11.2, "upper_mark_eV": -10.0}, "Bi 6p": {"electrons_per_atom": 3.7, "centre_eV": -2.48, "lower_mark_eV": -3.7, "upper_mark_eV": -1.1}}, "states_at_the_fermi_level_per_eV_per_atom": 0.22, "mean_states_per_eV_per_atom_in_ranges_from_the_fermi_level": {"−1.5 to 0 eV": 0.76, "−0.3 to 0 eV": 0.27, "0 to 0.3 eV": 0.37, "0 to 1.5 eV": 1.16}, "shares_at_the_fermi_level_percent": {"La 5d": 72, "La 4f": 8, "Bi 6p": 3, "Bi 6s": 3, "the rest": 14}, "states_at_the_fermi_level_per_eV_per_atom_of_its_element": {"La 5d": 0.32, "La 4f": 0.038, "Bi 6s": 0.023, "Bi 6p": 0.027}}, "structure": {"cell": {"a": 4.239, "c": 7.006}, "sites": [["La", "2g", 0, 0, 0.2548], ["Mg", "1c", 0.5, 0.5, 0], ["Bi", "1d", 0.5, 0.5, 0.5]], "relaxed_in": "r²SCAN+rVV10", "starting_structure": "a calculated one from the Alexandria database"}, "ground_state": {"method": "r²SCAN+rVV10", "program": "our DFT code", "energy_above_hull_meV_per_atom": 82, "magnetic_order": "antiferromagnetic", "kind_of_order_is_decided_in_this_method": false}, "notes_on_the_results": {"notes": ["Within 1.5 eV of the Fermi level the density of states, per eV and atom and averaged over about 0.1 eV, is highest (2.74) at the upper end of that range. Within 1.5 eV of the Fermi level it is lowest (0.22) at the Fermi level.", "The remaining notes are on the crystal's structure and ground state.", "The magnetic order is undecided, since the lowest states are too close to rank with confidence. DFT often gives a metal weak moments that the real one lacks, so this one's may not be real."]}, "run_times": {"this_property": ["Our DFT code, r²SCAN+rVV10 single point with density of states (8 atoms, 225 k-points, 1,280-point k-mesh for the density of states, spin-polarised): 86 s on 16 vCPUs (Intel Xeon)."]}}